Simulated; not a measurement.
{"film": "Ir", "face": "Ir(211)", "precursor": "Ir(C2H4)2(acac)", "co_reactants": ["B2H6"], "abbreviations": {"Hacac": "acetylacetone (enol), C5H8O2", "acac": "acetylacetonate, C5H7O2"}, "about": "A calculated cycle of thermal atomic layer deposition (ALD), in growth on one face of the film itself, so it says nothing of nucleation on another material. Its values are calculated, and use a measurement only where they say so. The precursor and the process may never have been tried, and volatility wasn't calculated. * marks an adsorbed species, (g) a gas and (s) a solid. Formulas show which atoms are joined, and no multiple bonds.", "caveat": "In rev-vdW-DF2's tests of this slab with Cl, CO and an adatom, a finer k-mesh than the energies' moved an energy of adsorption by up to 0.008 eV (0.4%), a wider cell (where the site was the same) by 0.009 eV (0.5%), and more held layers by 0.02 eV (1.2%), where the percentages are of those energies' mean size.", "series": ["Thermal ALD on Ir(211) with B2H6, in which the metal's precursor changes", "Thermal ALD on Ir(211) from Ir(C2H4)2(acac), in which the co-reactant changes", "Thermal ALD from Ir(C2H4)2(acac) and B2H6, in which the film or its face changes"], "conditions": "Ir(C2H4)2(acac) at 10 Pa for 2 s, then B2H6 at 100 Pa for 10 s, each followed by 5 s in vacuum. Single BH3 units are in equilibrium with larger molecules, which are taken to land as such units with no barrier.", "method": {"slab": "The slab was cut from the crystal at rev-vdW-DF2's lattice (a = 3.859 Å), and is 8.5 Å thick, with its lowest 50% of atoms held. It has (111) terraces three atoms wide, between (100) steps.", "dft": "Plane-wave PAW DFT in our DFT code. Each adsorbed fragment and each step was calculated alone on a slab about 11 to 14 Å wide. Learned potentials proposed poses and paths, and rev-vdW-DF2 gave the structures and the adsorbates' harmonic vibrations. r²SCAN+rVV10, optB88-vdW and RPBE are single points on those. optB88-vdW is close kin to rev-vdW-DF2, so their agreement shows little. RPBE has no dispersion, and can leave a molecule unbound on those structures, which acts as a false barrier to its landing, so its kinetics means little for bulky precursors.", "network": "The steps were listed by rule: the loss of each ligand, the scissions of small fragments, chosen transfers of H and of ligands, and the ways to volatile products. A step outside that list may be faster. A metal complex or silane that any of our cycles doses is taken only in the pose in which it lands, even where a step makes it on the face. Some have a form that is lower by 0.2 to about 2 eV, so such a step can be far too slow. A larger ligand breaks down only by the one or two routes that a rough search with the learned potential PET-MAD found easiest, and takes H in one order. That choice matters: for one Ru precursor, adding other cycles' carbon fragments cut the growth 7 to 600 times, and the precursor's own deposition thousands of times.", "rates": "Harmonic transition-state theory, on the adsorbates' own modes less a saddle's lowest, with those under 50 cm⁻¹ raised to that, and ideal gases with their full entropy. There's no tunnelling, and equivalent paths count once. Diffusion and a molecule's landing in its adsorbed state are assumed to have no barrier. An atom joins or leaves a solid, with no barrier, as a bare adatom. On a flat face a lone one usually lies well above the solid, so the last ligand may leave more easily at a real step or island. A metal atom can also do so with one of the face's O, as at a kink, and in a further run with one halogen. Either can give etching, which may or may not be real. Where DFT's layers of a compound film's own elements, or of Al or Zn, gather into islands, atoms also pass straight between those and the solids, which can speed etching as well as growth, though a step's values are a lone adatom's. Other atoms first have to leave theirs.", "simulation": "Our own mean-field rate equations, with 15 sites a nm² and nothing fitted to measurements, ran from the clean face for up to 100 cycles. Residues can go on building up for thousands, so even a growth that isn't marked as still changing may later fall, or stop. By-products never return, one with a metal, Si or B but no C or H leaves no faster than its vapour pressure in that functional allows (where it isn't also a reactant, and the calculated solids and 100 Pa of O2 can make it up; RPBE's is often many powers of ten above the others', and can give false etching), and the face keeps its structure. In a cycle, residues stay on top and block the face, and a solid that their chemical potentials favour is only noted. The precursor was also run by itself, on the steps that all its cycles on this face share, and once more with its metal's carbides, nitrides, oxides and phosphides free to grow and one atomic layer of the film within reach. Any carbon of its own can also become graphite, with no barrier, in a third such run, and in no other. In those three its own O, and its N except on a nitride, are crowded as its other fragments are. No other solid has a surface of its own, so the model can miss the growth of an oxide that ends a real window. The cycles ended sooner only where they repeated exactly, or were very slow to integrate. Any others are marked as still changing if their deposit varied by over 5% plus 0.005 atoms a nm² in the last 30, unless they swing. A swing's mean can depend on the time steps. Si or B that nothing takes up stays adsorbed, so its dose limits itself by assumption. Bare foreign adatoms that are under 1e-20 a site name no solid, unless the face also holds islands of them, or bare carbon chains.", "crowding": "A fragment's binding weakens as in DFT's layers of it, or of one with the same two or more atoms other than H, and steeply beyond the densest, which a small cell can make too sharp for a large ligand. Any other, and NH3, is raised by the layer's spreading pressure times its van der Waals footprint, and if it's volatile by at most its binding. Any attraction in DFT's layers is left out, unless single atoms gather into islands. A gas with a calculated vapour pressure counts as volatile above 1e-4 Pa, a sharp switch that can itself start or stop the growth. Only this cycle's own layers lend their curves, so another cycle on this face may crowd the same fragment differently. A molecule that may lie on top of the layer takes almost no room, so one that evaporates slowly can pile up past a layer. A metal complex's saddle is raised as its reactants are, and any other by the mean of its two sides. There are no hydrogen bonds between unlike species, so NH3 and H2O are hindered too much. In 5678 of our rev-vdW-DF2 calculations of a fragment or a saddle in a layer of another, made after this rule was chosen, the mean rise was 0.52 eV, and 0.80 eV by this rule, whose mean error was 0.50 eV (77% of the rises' mean size). 40% of those layers were of O, CO, Cl or F, and 75% on pure metals. A full layer can jam, since a step's products need their whole size in it, which can give a false lack of growth. Growth can be very sensitive to those sizes: making one residue 7% smaller cut one cycle's a hundredfold, and giving fragments that differ only in H their own sizes, in place of one, moved some onsets by over 200 K, in several functionals alike. The model also assumes that H crowds only H, that bare metal atoms crowd only each other, that a co-reactant's own O, N, halogen, Si, B, Al or Zn species crowd only each other (but for O beside a halide or oxide precursor), and that all the rest crowd each other. In DFT's layers those groups do crowd each other. The assumption stands in for a real layer's defects and for reactions on top of it, so the groups' amounts can add up to more than a real face holds. One further run has a single group. Where a layer was calculated in two cells, and its lone fragment binds more strongly in the wider one than in the narrower, that gain is left out, as is any smaller repulsion. B with one or two H or halogens and no layer of its own is assumed to be crowded as B is, since by its footprint a full layer of B could never leave."}, "checks_against_measurements": ["This model missed our pass mark against published processes (70% of each outcome right, and temperatures within 50 K, better than guessing their median and 75% in order). So did an earlier version, whose cases guided its changes. It ran at its own doses, on flat faces, and is fitted to no case, but wasn't built blind to any. Growth counted, self-limited or not, at any temperature that the paper tried, unless one foreign solid stayed favoured. The figures are rev-vdW-DF2's. Its new cases are too few for a pass. Of 6 processes that grew the metal, it grew it in 3, but all of those are just old cases with one more dose. In 6 that grew an oxide or a nitride, it grew no metal, but nothing else either. For 7 precursors, its temperatures of decomposition were a mean 219 K from the published ones (42% of the absolute temperature; +162 K with its sign), or 120 K (23%; +40 K) if their carbon can become graphite, against 85 K for guessing their median. Many of the published ones are only upper bounds, and one is disputed. On the old cases, which are no test of the changes, it grew the metal in 19 of the 24 that did (RPBE in 4, and rev-vdW-DF2 in 2 if every adsorbate crowds every other), and wrongly in 3 of the 11 that didn't. It was off by 78 K (16%; +58 K) in 18 lowest reported temperatures of growth, against 47 K for guessing, and by 267 K (50%; +255 K) in 8 of decomposition, or 126 K (24%; +37 K) with graphite, against 86 K. Temperatures outside 50 to 650 °C count as those ends, and without graphite 9 of the 15 precursors didn't decompose below 650 °C. Most of the processes that grew the metal burn the ligands of Ru, Rh or Ir, and none confirms the model's growth from a chloride, or of a silicide or an aluminide.", "Against the tabulated enthalpies of 26 whole reactions of 12 precursors (halides, carbonyls and RuO₄), for each molecule of precursor, the mean absolute error was 1.57 eV (47% of the mean size) in rev-vdW-DF2, 1.59 (47%) in r²SCAN+rVV10, 1.94 (57%) in optB88-vdW and 1.76 (52%) in RPBE. Every one was too far uphill in every method, so the methods' spread doesn't show this error. VASP repeated three of them in all but RPBE, and was a further 0.05 to 0.36 eV uphill (2% to 13% of the error). In rev-vdW-DF2, 93 differences between them of over 0.3 eV (5.1 on average) were 15% off, and 95% had the right sign. So rev-vdW-DF2 missed our pass mark (0.5 eV and 15%). For 3 that burn two precursors' ligands, the mean absolute error was 5.53 eV (8.9% of the mean size) in rev-vdW-DF2, 4.46 (7.1%) in r²SCAN+rVV10, 5.67 (9.1%) in optB88-vdW and 4.88 (7.8%) in RPBE. So rev-vdW-DF2 missed our pass mark (the same).", "Against 15 barriers of small molecules on Ru, Rh, Ir and NiAl, derived from measurements (three are those of functionals that match molecular beams, one of them RPBE), the mean absolute error was 0.41 eV (46% of the mean size) in rev-vdW-DF2, 0.50 (55%) in r²SCAN+rVV10, 0.35 (39%) in optB88-vdW and 0.16 (18%) in RPBE. On average rev-vdW-DF2 put the 7 from the gas 0.56 eV (77%) too low, the 5 splittings on the surface 0.29 eV (31%) too low and the 3 recombinations 0.28 eV (22%) too high. In rev-vdW-DF2, 29 differences between them of over 0.2 eV (0.87 on average) were 58% off, and 86% had the right sign. So rev-vdW-DF2 missed our pass mark (0.2 eV and 25%, with differences under 50% off and 85% right in sign). RPBE met it. Trends between faces are barely tested. No measured case had a halogen, a precursor or a large ligand, or was on Mo or a silicide.", "Against 9 binding energies of H, O and small molecules on Ru, Rh and Ir, derived from measurements, the mean absolute error was 0.33 eV (29% of the mean size) in rev-vdW-DF2, 0.49 (43%) in r²SCAN+rVV10, 0.33 (29%) in optB88-vdW and 0.29 (25%) in RPBE. In rev-vdW-DF2, all of them were too strong. RPBE's error is mostly that of NH₃ and two alkanes, which it binds too weakly or not at all. In rev-vdW-DF2, 7 differences between them of over 0.2 eV (0.61 on average) were 25% off, and 100% had the right sign. So rev-vdW-DF2 missed our pass mark (0.2 eV and 25%, with differences under 50% off and 85% right in sign). Trends between faces are barely tested. No measured case had a halogen, a precursor or a large ligand, or was on Mo or a compound."], "this_network": {"fragments": 67, "steps": {"with a saddle": 92, "with no saddle on their lowest proposed path": 4}, "layers": 14}, "how_steps_are_given": "Each functional's list is the reaction energy and the barrier (electronic, in eV), and log10 of the rate constant per second at 200, 300 and 400 °C. All are for the bare face, and count from reactants that lie apart, so crowding changes them. A rate is the constant times each reactant's coverage, and a landing's is for one site at its dose's pressure. The bonds and the prefactor are rev-vdW-DF2's, and the prefactor goes with the electronic barrier at 300 °C. The lists of fastest steps rank only scissions, chosen transfers and desorption, and not additions or most other reverse steps, which may be faster.", "cycle": {"simulation": "rev-vdW-DF2's at 400 °C", "outcome": "no growth of Ir, with solid B favoured", "route": "A closed route for one unit of film, which doesn't run at any useful rate. It's pieced together from the commonest steps in any of that simulation's cycles, with a preference for taking up a co-reactant and for ordinary by-products. On balance this route takes up no B2H6.", "net": {"reaction": "Ir(C2H4)2(acac)(g) → Ir(s) + 2 CH2CO(g) + 2 C2H4(g) + 1/2 C2H2(g) + H2(g)", "electronic energy, and free energy at 200, 300 and 400 °C with each gas at 1 bar, in eV": {"rev-vdW-DF2": [4.17, 0.2, -0.51, -1.21], "r²SCAN+rVV10": [4.64, 0.67, -0.04, -0.74], "optB88-vdW": [4.16, 0.19, -0.52, -1.22], "RPBE": [3.35, -0.62, -1.33, -2.03]}, "agreement": "The functionals agree on the sign at 300 °C, where they differ by up to 1.29 eV, or 215% of its mean size.", "by_other_methods": {"about": "Enthalpy at 298 K, partly from measurement. The gases and the solid's free atoms are in each method, in Gaussians, with rev-vdW-DF2's vibrations. The atoms condense by their elements' measured enthalpies of sublimation (CRC Handbook, 2000), and a compound forms from its elements in rev-vdW-DF2. It has no spin–orbit coupling, whose lowering of a heavy atom would put deposition further downhill. No rate or simulation uses it. Against the tabulated enthalpies of 12 reductions of gaseous halides and oxides by H₂, the mean absolute error was 0.46 eV (20% of the mean size) in ωB97M-V, 0.55 (23%) in ωB97M(2) and 0.35 (15%) in CCSD(T). So ωB97M-V missed our pass mark (0.5 eV and 15%). On the 26 reactions by which the slabs' methods were checked, the mean absolute error was 0.72 eV (21% of the mean size) in ωB97M-V, 0.85 (25%) in ωB97M(2) and 0.32 (9.4%) in CCSD(T). On the 3 that burn ligands, the mean absolute error was 1.68 eV (2.7% of the mean size) in ωB97M-V, 1.68 (2.7%) in ωB97M(2) and 0.32 (2.1%) in CCSD(T) (on the 1 that gave a value). No scored case had Rh or Ir.", "enthalpy_at_25_°C_eV": {"CCSD(T)": 3.93, "ωB97M-V": 3.67, "ωB97M(2)": 4.42}}}, "doses": [{"dose": "Ir(C2H4)2(acac)", "sum": "Ir(C2H4)2(acac)(g) → Ir(s) + 2 CH2CO(g) + 2 C2H4(g) + 1/2 C2H2(g) + H2(g)", "steps": [{"step": "Ir(C2H4)2(acac)(g) → Ir(C2H4)2(acac)*", "rev-vdW-DF2": [-3.2, 0.0, 3.6, 3.6, 3.6], "r²SCAN+rVV10": [-3.92, 0.0, 3.6, 3.6, 3.6], "optB88-vdW": [-3.1, 0.0, 3.6, 3.6, 3.6], "RPBE": [-0.46, 0.0, 1.6, 0.8, 0.2]}, {"step": "Ir(C2H4)2(acac)* → Ir(C2H4)2* + acac*", "note": "Its top is the highest of several saddles.", "rev-vdW-DF2": [-2.22, 0.04, 13.0, 13.1, 13.1], "r²SCAN+rVV10": [-2.28, 0.17, 12.3, 12.7, 13.0], "optB88-vdW": [-2.11, 0.0, 13.0, 13.1, 13.1], "RPBE": [-2.51, 0.0, 13.0, 13.1, 13.1], "bonds_at_the_saddle": "Ir–O 2.66 Å", "log10_prefactor": 13.5}, {"step": "acac* → CH3C(CH)O* + CH3CO*", "rev-vdW-DF2": [-0.55, 0.65, 6.5, 7.7, 8.5], "r²SCAN+rVV10": [-0.6, 0.68, 6.2, 7.4, 8.3], "optB88-vdW": [-0.56, 0.64, 6.7, 7.8, 8.6], "RPBE": [-0.72, 0.66, 6.5, 7.6, 8.5], "bonds_at_the_saddle": "C–C 2.10 Å", "log10_prefactor": 13.4}, {"step": "Ir(C2H4)2* → Ir(C2H4)* + C2H4*", "rev-vdW-DF2": [-0.76, 0.13, 11.2, 11.5, 11.7], "r²SCAN+rVV10": [-0.77, 0.11, 11.4, 11.7, 11.8], "optB88-vdW": [-0.78, 0.15, 11.0, 11.3, 11.5], "RPBE": [-0.96, 0.13, 11.2, 11.5, 11.7], "bonds_at_the_saddle": "Ir–C 2.31 Å", "log10_prefactor": 12.6}, {"step": "CH3C(CH)O* → CH3CO* + CH*", "rev-vdW-DF2": [-0.5, 1.0, 2.5, 4.3, 5.5], "r²SCAN+rVV10": [-0.59, 1.05, 2.0, 3.9, 5.2], "optB88-vdW": [-0.44, 1.09, 1.6, 3.5, 4.9], "RPBE": [-0.51, 1.11, 1.4, 3.4, 4.7], "bonds_at_the_saddle": "C–C 1.78 Å", "log10_prefactor": 13.1}, {"step": "Ir(C2H4)* → Ir* + C2H4*", "rev-vdW-DF2": [0.06, 0.67, 5.2, 6.5, 7.3], "r²SCAN+rVV10": [0.06, 0.67, 5.3, 6.5, 7.3], "optB88-vdW": [0.07, 0.67, 5.2, 6.5, 7.3], "RPBE": [0.22, 0.84, 3.5, 5.0, 6.1], "bonds_at_the_saddle": "Ir–C 3.08 Å", "log10_prefactor": 12.4}, {"step": "CH3CO* → CH2CO* + H*", "times": "2", "rev-vdW-DF2": [0.04, 1.0, 3.5, 5.1, 6.2], "r²SCAN+rVV10": [0.0, 0.93, 4.3, 5.7, 6.8], "optB88-vdW": [0.1, 1.11, 2.3, 4.1, 5.4], "RPBE": [0.13, 1.13, 2.2, 4.0, 5.3], "bonds_at_the_saddle": "C–H 1.49 Å", "log10_prefactor": 13.9}, {"step": "CH2CO* → CH2CO(g)", "times": "2", "rev-vdW-DF2": [2.22, 2.22, -6.1, -2.2, 0.6], "r²SCAN+rVV10": [2.44, 2.44, -8.5, -4.1, -1.1], "optB88-vdW": [2.17, 2.17, -5.6, -1.8, 0.9], "RPBE": [1.55, 1.55, 1.0, 3.7, 5.6], "log10_prefactor": 17.3}, {"step": "C2H4* → C2H4(g)", "times": "2", "rev-vdW-DF2": [2.01, 2.01, -4.3, -0.7, 1.8], "r²SCAN+rVV10": [2.26, 2.26, -7.0, -2.9, -0.1], "optB88-vdW": [1.94, 1.94, -3.6, -0.1, 2.3], "RPBE": [1.32, 1.32, 3.0, 5.3, 7.0], "log10_prefactor": 17.0}, {"step": "CH* → C* + H*", "rev-vdW-DF2": [0.05, 0.94, 4.4, 6.0, 7.1], "r²SCAN+rVV10": [-0.08, 0.89, 4.9, 6.4, 7.4], "optB88-vdW": [0.09, 0.99, 3.9, 5.5, 6.7], "RPBE": [0.12, 0.99, 3.9, 5.5, 6.7], "bonds_at_the_saddle": "C–H 1.51 Å", "log10_prefactor": 14.2}, {"step": "2 C* → C2*", "times": "1/2", "rev-vdW-DF2": [-0.08, 1.4, -1.5, 1.1, 2.9], "r²SCAN+rVV10": [0.02, 1.51, -2.7, 0.1, 2.1], "optB88-vdW": [-0.02, 1.4, -1.5, 1.1, 2.9], "RPBE": [0.0, 1.43, -1.9, 0.8, 2.6], "bonds_at_the_saddle": "C–C 2.25 Å", "log10_prefactor": 13.4}, {"step": "C2* + H* → CHC*", "times": "1/2", "rev-vdW-DF2": [-0.2, 0.87, 3.8, 5.4, 6.6], "r²SCAN+rVV10": [-0.09, 0.95, 2.9, 4.7, 6.0], "optB88-vdW": [-0.26, 0.87, 3.8, 5.4, 6.6], "RPBE": [-0.26, 0.87, 3.8, 5.4, 6.6], "bonds_at_the_saddle": "C–H 1.53 Å", "log10_prefactor": 13.1}, {"step": "CHC* + H* → C2H2*", "times": "1/2", "rev-vdW-DF2": [0.36, 0.86, 3.9, 5.5, 6.6], "r²SCAN+rVV10": [0.43, 0.92, 3.3, 5.0, 6.2], "optB88-vdW": [0.29, 0.86, 3.9, 5.5, 6.6], "RPBE": [0.38, 0.87, 3.8, 5.4, 6.6], "bonds_at_the_saddle": "C–H 1.50 Å", "log10_prefactor": 13.1}, {"step": "C2H2* → C2H2(g)", "times": "1/2", "rev-vdW-DF2": [3.42, 3.42, -18.4, -12.2, -7.8], "r²SCAN+rVV10": [3.82, 3.82, -22.6, -15.7, -10.8], "optB88-vdW": [3.21, 3.21, -16.2, -10.4, -6.3], "RPBE": [2.56, 2.56, -9.3, -4.6, -1.4], "log10_prefactor": 17.9}, {"step": "2 H* → H2*, with no saddle by assumption", "note": "Many starts of H2* fell apart as they relaxed on the learned potential PET-MAD, so the simulation lets it split and rejoin with no saddle, beside any path that has one. DFT didn't test that.", "reaction_energy_eV": {"rev-vdW-DF2": 1.48, "r²SCAN+rVV10": 1.76, "optB88-vdW": 1.35, "RPBE": 1.31}}, {"step": "H2* → H2(g)", "rev-vdW-DF2": [0.06, 0.06, 11.6, 11.6, 11.5], "r²SCAN+rVV10": [0.07, 0.07, 11.5, 11.5, 11.4], "optB88-vdW": [0.07, 0.07, 11.4, 11.4, 11.4], "RPBE": [-0.02, 0.0, 12.4, 12.2, 12.1], "log10_prefactor": 12.1}, {"step": "Ir* → Ir(s)", "reaction_energy_eV": {"rev-vdW-DF2": -0.52, "r²SCAN+rVV10": -0.51, "optB88-vdW": -0.49, "RPBE": -0.47}}]}]}, "competing_reactions": {"fastest_steps_of_each_reactant_and_ligand": {"Ir(C2H4)2(acac)*": [{"step": "Ir(C2H4)2(acac)* → Ir(C2H4)2* + acac*", "values": "as above"}, {"step": "Ir(C2H4)2(acac)* → Ir(C2H4)(acac)* + C2H4*", "note": "Its top is the highest of several saddles.", "rev-vdW-DF2": [-2.37, 0.22, 11.0, 11.5, 11.8], "r²SCAN+rVV10": [-2.45, 0.33, 9.9, 10.5, 11.0], "optB88-vdW": [-2.33, 0.14, 11.8, 12.2, 12.4], "RPBE": [-2.54, 0.0, 13.0, 13.1, 13.1], "bonds_at_the_saddle": "Ir–C 2.11 Å", "log10_prefactor": 13.4}, {"step": "Ir(C2H4)2(acac)* → Ir(CH3C(O)CC(CH3)O)(C2H4)2* + H*", "rev-vdW-DF2": [-1.66, 0.83, 6.0, 7.5, 8.5], "r²SCAN+rVV10": [-1.76, 0.93, 4.9, 6.6, 7.7], "optB88-vdW": [-1.49, 0.8, 6.4, 7.8, 8.8], "RPBE": [-1.42, 0.57, 8.8, 9.8, 10.5], "bonds_at_the_saddle": "C–H 1.52 Å", "log10_prefactor": 14.8}, {"step": "Ir(C2H4)2(acac)* → Ir(C2H4)2(acac)(g)", "rev-vdW-DF2": [3.2, 3.2, -14.2, -8.2, -4.0], "r²SCAN+rVV10": [3.92, 3.92, -21.9, -14.5, -9.4], "optB88-vdW": [3.1, 3.1, -13.1, -7.3, -3.2], "RPBE": [0.46, 0.46, 13.0, 13.1, 13.1], "log10_prefactor": 19.9}], "BH3*": [{"step": "BH3* → BH2* + H*", "note": "Its lowest proposed path had no saddle. Any further barrier is the height of a pose on that path over the lowest one. In DFT further bonds parted beyond its top.", "rev-vdW-DF2": [-0.77, 0.0, 13.0, 13.1, 13.1], "r²SCAN+rVV10": [-0.91, 0.0, 13.0, 13.1, 13.1], "optB88-vdW": [-0.74, 0.0, 13.0, 13.1, 13.1], "RPBE": [-0.8, 0.0, 13.0, 13.1, 13.1], "log10_prefactor": 13.1}, {"step": "BH3* → BH3(g)", "rev-vdW-DF2": [2.45, 2.45, -9.8, -5.3, -2.1], "r²SCAN+rVV10": [2.79, 2.79, -13.4, -8.3, -4.6], "optB88-vdW": [2.2, 2.2, -7.2, -3.1, -0.2], "RPBE": [1.85, 1.85, -3.5, 0.0, 2.4], "log10_prefactor": 16.3}], "C2H4*": [{"step": "C2H4* → CH2CH* + H*", "rev-vdW-DF2": [-0.37, 0.27, 10.9, 11.2, 11.5], "r²SCAN+rVV10": [-0.5, 0.19, 11.7, 11.9, 12.0], "optB88-vdW": [-0.31, 0.34, 10.1, 10.6, 10.9], "RPBE": [-0.34, 0.3, 10.6, 11.0, 11.2], "bonds_at_the_saddle": "C–H 1.53 Å", "log10_prefactor": 13.6}, {"step": "C2H4* → 2 CH2*", "rev-vdW-DF2": [-0.19, 1.06, 2.4, 4.3, 5.7], "r²SCAN+rVV10": [-0.26, 1.05, 2.5, 4.4, 5.7], "optB88-vdW": [-0.18, 1.08, 2.1, 4.1, 5.5], "RPBE": [-0.22, 1.05, 2.5, 4.4, 5.7], "bonds_at_the_saddle": "C–C 2.05 Å", "log10_prefactor": 13.6}, {"step": "C2H4* → C2H4(g)", "values": "as above"}], "acac*": [{"step": "acac* → CH3C(O)CC(CH3)O* + H*", "rev-vdW-DF2": [-0.38, 0.55, 8.3, 9.2, 9.8], "r²SCAN+rVV10": [-0.44, 0.57, 8.1, 9.0, 9.7], "optB88-vdW": [-0.37, 0.57, 8.2, 9.1, 9.7], "RPBE": [-0.48, 0.51, 8.8, 9.6, 10.1], "bonds_at_the_saddle": "C–H 1.49 Å", "log10_prefactor": 14.1}, {"step": "acac* → CH3C(CH)O* + CH3CO*", "values": "as above"}]}, "the_precursor_alone": {"about": "One dose and purge of the precursor on the clean face at 400 °C, in rev-vdW-DF2's simulation.", "gases_given_off_less_taken_up_per_nm2": {"H2(g)": 12, "CO(g)": 3.4, "Ir(C2H4)2(acac)(g)": -1.7, "C2H4(g)": 0.52, "CH2CO(g)": 0.016, "C2H2(g)": 0.0058}, "left_on_each_nm2": {"C2*": 5.5}, "one_of_its_routes": "Ir(C2H4)2(acac)(g) → Ir(s) + 2 C2H4(g) + 2 CO(g) + 7/2 H2(g) + 3/2 C2*", "steps": [{"step": "Ir(C2H4)2(acac)(g) → Ir(C2H4)2(acac)*", "values": "as above"}, {"step": "Ir(C2H4)2(acac)* → Ir(C2H4)2* + acac*", "values": "as above"}, {"step": "acac* → CH3C(O)CC(CH3)O* + H*", "values": "as above"}, {"step": "CH3C(O)CC(CH3)O* → CH3C(O)CC(CH2)O* + H*", "rev-vdW-DF2": [-0.12, 0.86, 4.5, 5.8, 6.7], "r²SCAN+rVV10": [-0.32, 0.89, 4.1, 5.5, 6.5], "optB88-vdW": [0.01, 0.89, 4.2, 5.6, 6.6], "RPBE": [0.61, 1.15, 1.4, 3.2, 4.6], "bonds_at_the_saddle": "C–H 1.93 Å", "log10_prefactor": 13.4}, {"step": "CH3C(O)CC(CH2)O* → CH3C(O)CC(CH)O* + H*", "rev-vdW-DF2": [-0.3, 0.63, 7.4, 8.3, 9.0], "r²SCAN+rVV10": [-0.48, 0.54, 8.4, 9.1, 9.7], "optB88-vdW": [-0.16, 0.77, 5.9, 7.1, 8.0], "RPBE": [-0.13, 0.81, 5.5, 6.8, 7.7], "bonds_at_the_saddle": "C–H 1.43 Å", "log10_prefactor": 13.9}, {"step": "CH3C(O)CC(CH)O* → CH2C(O)CC(CH)O* + H*", "rev-vdW-DF2": [-0.44, 0.71, 6.0, 7.1, 7.9], "r²SCAN+rVV10": [-0.49, 0.65, 6.6, 7.6, 8.3], "optB88-vdW": [-0.41, 0.79, 5.1, 6.3, 7.2], "RPBE": [-0.4, 0.91, 3.8, 5.3, 6.3], "bonds_at_the_saddle": "C–H 1.37 Å", "log10_prefactor": 13.3}, {"step": "CH2C(O)CC(CH)O* → CH2C(O)CCO* + CH*", "rev-vdW-DF2": [-0.09, 1.33, 0.4, 2.8, 4.5], "r²SCAN+rVV10": [-0.07, 1.38, -0.2, 2.3, 4.1], "optB88-vdW": [-0.05, 1.35, 0.2, 2.6, 4.3], "RPBE": [-0.26, 1.31, 0.6, 3.0, 4.6], "bonds_at_the_saddle": "C–C 2.25 Å", "log10_prefactor": 14.5}, {"step": "Ir(C2H4)2* → Ir(C2H4)* + C2H4*", "values": "as above"}, {"step": "CH2C(O)CCO* → CHC(O)CCO* + H*", "rev-vdW-DF2": [-0.11, 0.64, 8.2, 9.2, 9.9], "r²SCAN+rVV10": [-0.22, 0.67, 7.8, 8.9, 9.6], "optB88-vdW": [-0.02, 0.67, 7.8, 8.9, 9.6], "RPBE": [-0.21, 0.47, 10.0, 10.7, 11.2], "bonds_at_the_saddle": "C–H 1.48 Å", "log10_prefactor": 14.8}, {"step": "CHC(O)CCO* → CHC(C)O* + CO*", "rev-vdW-DF2": [-1.73, 0.51, 8.3, 9.2, 9.9], "r²SCAN+rVV10": [-1.87, 0.59, 7.5, 8.5, 9.3], "optB88-vdW": [-1.75, 0.46, 8.8, 9.6, 10.2], "RPBE": [-2.02, 0.45, 9.0, 9.8, 10.3], "bonds_at_the_saddle": "C–C 1.93 Å", "log10_prefactor": 13.7}, {"step": "CHC(C)O* → CCO* + CH*", "rev-vdW-DF2": [-0.02, 0.92, 4.3, 5.9, 7.1], "r²SCAN+rVV10": [-0.06, 0.97, 3.8, 5.5, 6.7], "optB88-vdW": [0.04, 0.9, 4.4, 6.1, 7.2], "RPBE": [0.0, 0.91, 4.3, 5.9, 7.1], "bonds_at_the_saddle": "C–C 2.20 Å", "log10_prefactor": 14.0}, {"step": "Ir(C2H4)* → Ir* + C2H4*", "values": "as above"}, {"step": "C2H4* → C2H4(g)", "times": "2", "values": "as above"}, {"step": "CCO* → CO* + C*", "rev-vdW-DF2": [-1.06, 0.35, 9.6, 10.2, 10.7], "r²SCAN+rVV10": [-1.23, 0.32, 9.9, 10.5, 10.9], "optB88-vdW": [-1.14, 0.31, 10.0, 10.6, 11.0], "RPBE": [-1.28, 0.14, 11.8, 12.0, 12.2], "bonds_at_the_saddle": "C–C 1.76 Å", "log10_prefactor": 13.3}, {"step": "CO* → CO(g)", "times": "2", "rev-vdW-DF2": [2.45, 2.45, -9.7, -5.3, -2.3], "r²SCAN+rVV10": [2.71, 2.71, -12.5, -7.6, -4.2], "optB88-vdW": [2.4, 2.4, -9.1, -4.8, -1.9], "RPBE": [2.14, 2.14, -6.4, -2.6, 0.1], "log10_prefactor": 16.2}, {"step": "CH* → C* + H*", "times": "1/2", "values": "as above"}, {"step": "CH* + C* → CHC*", "times": "3/2", "rev-vdW-DF2": [-0.23, 1.12, 1.4, 3.5, 4.9], "r²SCAN+rVV10": [-0.16, 1.18, 0.8, 3.0, 4.5], "optB88-vdW": [-0.19, 1.12, 1.4, 3.4, 4.9], "RPBE": [-0.15, 1.17, 0.9, 3.0, 4.5], "bonds_at_the_saddle": "C–C 2.28 Å", "log10_prefactor": 13.3}, {"step": "CHC* → C2* + H*", "times": "3/2", "rev-vdW-DF2": [0.2, 1.07, 3.0, 4.9, 6.1], "r²SCAN+rVV10": [0.09, 1.04, 3.3, 5.1, 6.3], "optB88-vdW": [0.26, 1.13, 2.4, 4.3, 5.7], "RPBE": [0.26, 1.14, 2.4, 4.3, 5.6], "bonds_at_the_saddle": "C–H 1.53 Å", "log10_prefactor": 14.3}, {"step": "2 H* → H2*, with no saddle by assumption", "times": "7/2", "values": "as above"}, {"step": "H2* → H2(g)", "times": "7/2", "values": "as above"}, {"step": "Ir* → Ir(s)", "values": "as above"}]}, "by_thermodynamics": {"about": "Each reactant's most favourable overall reaction by itself or with the film, whatever its rate, among the calculated solids and this network's gases, by rev-vdW-DF2's free energy at 300 °C.", "Ir(C2H4)2(acac)": {"reaction": "Ir(C2H4)2(acac)(g) → Ir(s) + 17/4 C(s) + CO2(g) + 15/4 CH4(g)", "electronic energy, and free energy at 200, 300 and 400 °C with each gas at 1 bar, in eV": {"rev-vdW-DF2": [-4.35, -6.82, -7.28, -7.73], "r²SCAN+rVV10": [-4.37, -6.84, -7.31, -7.76], "optB88-vdW": [-4.28, -6.75, -7.21, -7.66], "RPBE": [-4.21, -6.68, -7.14, -7.59]}, "agreement": "The functionals agree on the sign at 300 °C, where they differ by up to 0.17 eV, or 2% of its mean size."}, "B2H6": {"reaction": "2 Ir(s) + B2H6(g) → 2 IrB(s) + 3 H2(g)", "electronic energy, and free energy at 200, 300 and 400 °C with each gas at 1 bar, in eV": {"rev-vdW-DF2": [-0.9, -2.27, -2.48, -2.7], "r²SCAN+rVV10": [-0.87, -2.24, -2.45, -2.67], "optB88-vdW": [-0.77, -2.14, -2.35, -2.57], "RPBE": [-0.65, -2.02, -2.23, -2.45]}, "agreement": "The functionals agree on the sign at 300 °C, where they differ by up to 0.25 eV, or 11% of its mean size."}}, "decomposition_in_the_gas": {"method": "Single points in Gaussian bases in our DFT code, on PBE0-D3(BJ) structures, for the single steps that a search with the learned potential OrbMol-v2 found likeliest. Saddles have transition-state theory's rates, and bonds that break without one a ceiling, from rejoining at every collision. The rates are for 10 Pa of the vapour in 100 Pa of N2, and are forward ones alone, so less is lost where the products rejoin. Surfaces, chains and routes of several steps aren't counted, and can be far faster. Against 5 measured rates of silanes' and aluminium alkyls' eliminations at high pressure, the rates were off by a mean factor of 18.1 in ωB97M-V, 19.8 in PBE0-D3(BJ) and 86.0 in r²SCAN-D4. As free-energy barriers, in ωB97M-V, 8 differences between them of over 0.2 eV (0.68 on average) were 29% off, and 100% had the right sign. So ωB97M-V missed our pass mark (tenfold, with differences under 50% off and 85% right in sign). No transition metal's rate was checked, nor the slowing at low pressure. These rates aren't in the simulation.", "Ir(C2H4)2(acac)": {"no_result": "It isn't given here."}, "B2H6": {"fastest_at_400_°C": "BH3 → BH + H2", "doubts": ["These are the rates of the route through single BH3 alone, and neither the vapour's rate nor a ceiling on it: at 300 °C it's mostly oligomers, which may decompose far faster by themselves.", "The splitting of B2H6 isn't counted as decomposition. In ωB97M-V, under 0.1% of the formula units in 10 Pa are single BH3 at 100 °C, and 12.3% at 400 °C. The total lacks their reactions with each other, and the oligomers' own channels."], "log10 of the calculated channels' forward rate per second at 200, 300 and 400 °C": {"ωB97M-V": [-31.9, -23.5, -17.6], "PBE0-D3(BJ)": [-34.6, -25.7, -19.4], "r²SCAN-D4": [-33.9, -25.1, -19.0], "ωB97M(2)": [-32.9, -24.3, -18.2], "CCSD(T)": [-30.6, -22.4, -16.6]}}}}, "simulated_growth": {"about": "Simulated every 25 °C. Growth is the metal's atoms a nm² in the last cycle, and counts from 0.15. It's unlimited, as in chemical vapour deposition, if it's over 30 or if a dose of the precursor by itself still deposits over a quarter as much after 200 to 1,900 s of it, on the shared steps, which lack any traps or routes that this cycle's add. That deposit may then still be changing, by tenfold or more. What one reactant deposits otherwise is named at about that share, and etching is a net loss of the metal. Such rates assume an endless supply of gas. Self-limited growth needn't be saturated, since the cycle may clear the residues that stop a reactant by itself. A window is where growth is self-limited, the metal's share of the deposit is within 9 at.% of the film's, the precursor doesn't go on depositing with its residues, and no foreign solid is named. One is named only if it's favoured at the end of every dose (in unlimited growth, of the precursor's), among the elements and the incomplete set of compounds, nearly all binary, that were calculated. The face also has to hold over one atom a nm² of each of its foreign elements, even if only in whole ligands, so a solid may be favoured within a window too. Of several, the one that gains most for each of its atoms is named, though another may be more stable. All four functionals put every checked deposition from a halide, a carbonyl or RuO4 too far uphill, by about half of its enthalpy's mean size, so a lack of growth, or etching, may be false even where they agree.", "doubt": "In the model all sites are alike, and each fragment and top has the best place that was found, so on this face every site can act as the step's edge, and the terraces have no paths of their own. The precursor's carbon has no sink in the model's main runs, so any that stays shuts the face, and limits the growth by assumption. A lack of deposition by the precursor alone, or a window's upper end, is therefore no sign that it's stable. In the other limit, if its carbon can also become graphite with no barrier, which may be too easy, the precursor alone first goes on depositing at 200 °C in rev-vdW-DF2. Only bare C atoms and chains become graphite, so any other fragments can jam the face, and delay that by over 100 K. Near or below the simulated amounts of B*, DFT's layers rebuild the face or react, so their saturation is unsure, and a real face may go on reacting.", "rev-vdW-DF2": {"outcomes": {"50 °C": "no growth of Ir, with solid C favoured", "75 to 100 °C": "no growth of Ir, with solid B13C2 favoured", "125 to 650 °C": "no growth of Ir, with solid B favoured"}, "°C": [100, 150, 200, 250, 300, 350, 400], "Ir in a cycle": [0, 0, 0, 0, 0, 0, 0], "Ir from the precursor alone, with no sink for its carbon": [0, 0, 0, 0, 0, 0, 0], "Ir from the precursor alone, if its residues can form solids, and its carbon graphite, with no barrier": [0, 0.017, 5.7, 8.9, 83, 1200, 8700], "C left in broken ligands by its first dose": [15, 15, 14, 12, 11, 11, 11], "at_400_°C_where_the_cycles_give_no_growth": {"left_on_each_nm2": {"B*": 25, "C2*": 5.5}}}, "r²SCAN+rVV10": {"outcomes": {"50 °C": "no growth of Ir, with solid C favoured", "75 to 125 °C": "no growth of Ir, with solid B13C2 favoured", "150 to 650 °C": "no growth of Ir, with solid B favoured"}, "°C": [100, 150, 200, 250, 300, 350, 400], "Ir in a cycle": [0, 0, 0, 0, 0, 0, 0], "Ir from the precursor alone, with no sink for its carbon": [0, 0, 0, 0, 0, 0, 0], "Ir from the precursor alone, if its residues can form solids, and its carbon graphite, with no barrier": [0, 0, 0.027, 6.0, 8.1, 61, 810], "C left in broken ligands by its first dose": [15, 14, 15, 14, 12, 11, 11], "at_400_°C_where_the_cycles_give_no_growth": {"left_on_each_nm2": {"B*": 25, "C2*": 6.1}, "most_limiting_step": "None was found within a few cycles, but making C2H2* → C2H2(g) ten times faster both ways helps later. Over the last 20 of 200 more cycles the mean growth is 0.0038 with that haste, and 0.0004 without. No other step was followed so long."}}, "optB88-vdW": {"outcomes": {"50 °C": "no growth of Ir, with solid C favoured", "75 to 100 °C": "no growth of Ir, with solid B13C2 favoured", "125 to 650 °C": "no growth of Ir, with solid B favoured"}, "°C": [100, 150, 200, 250, 300, 350, 400], "Ir in a cycle": [0, 0, 0, 0.0072, 0.011, 0.02, 0.064], "Ir from the precursor alone, with no sink for its carbon": [0, 0, 0, 0.014, 0.017, 0.025, 0.064], "Ir from the precursor alone, if its residues can form solids, and its carbon graphite, with no barrier": [0, 0.005, 0.017, 9.7, 22, 330, 3900], "C left in broken ligands by its first dose": [16, 16, 15, 12, 11, 11, 11], "at_400_°C_where_the_cycles_give_no_growth": {"left_on_each_nm2": {"B*": 25, "C2*": 5.5}, "most_limiting_step": "C2H2* → C2H2(g), in the dose and purge of Ir(C2H4)2(acac). Its barrier on the bare face is 3.21 eV. Made ten times faster both ways, it raises the growth a few cycles later from 0.064 to 0.26, the most of 21 tried that pile up no residue. Over the last 20 of 200 more cycles the mean growth is 0.26 with that haste, and 0.064 without."}}, "RPBE": {"outcomes": {"50 °C": "no growth of Ir, with solid C favoured", "75 °C": "no growth of Ir, with solid B13C2 favoured", "100 to 650 °C": "no growth of Ir, with solid B favoured"}, "°C": [100, 150, 200, 250, 300, 350, 400], "Ir in a cycle": [0.015, 0.013, 0.011, 0.011, 0.011, 0.011, 0.012], "Ir from the precursor alone, with no sink for its carbon": [0.014, 0.013, 0.011, 0.011, 0.011, 0.011, 0.012], "Ir from the precursor alone, if its residues can form solids, and its carbon graphite, with no barrier": [0.015, 0.013, 0.016, 0.051, 0.23, 0.89, 2.3], "still_changing_in_the_last_cycle": "50 to 75 °C", "C left in broken ligands by its first dose": [7.2, 6.9, 5.2, 4.6, 3.9, 3.2, 3.3], "at_400_°C_where_the_cycles_give_no_growth": {"left_on_each_nm2": {"B*": 24, "C2*": 4.3}, "most_limiting_step": "The face is still slowly filling with C, of which the doses remove less than they bring."}}, "rev-vdW-DF2, if every adsorbate crowds every other": {"50 to 275 °C": "no growth of Ir, with solid C favoured", "300 to 650 °C": "no growth of Ir, with solid B favoured"}}, "one_simulated_cycle": {"about": "Cycle 100 of rev-vdW-DF2's simulation at 400 °C, on each nm². Only the largest amounts are given.", "doses": [{"dose": "Ir(C2H4)2(acac)", "gases_given_off_less_taken_up": {}, "left_after_its_purge": {"B*": 25, "C2*": 5.5}}, {"dose": "B2H6", "gases_given_off_less_taken_up": {}, "left_after_its_purge": {"B*": 25, "C2*": 5.5}}]}, "simulated_window_up_to_400_°C": {"rev-vdW-DF2": "none", "r²SCAN+rVV10": "none", "optB88-vdW": "none", "RPBE": "none", "agreement": "No functional has one.", "rev-vdW-DF2, if every adsorbate crowds every other": "none"}}